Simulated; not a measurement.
{"formula": "Sc4CoPd2Ag", "space_group": "R-3m", "property": "orbital make-up of the electronic states", "method": {"name": "r²SCAN, with Löwdin's projections of the states", "program": "our DFT code", "known_error": "In our tests on 61 crystals, our DFT code and VASP agreed within 0.05 eV on a centre and 1 point on a share nine times in ten, but another choice of orbitals often changes a share by 10 to 60% of itself, and typically moves a centre by 0.1 eV, or by 0.3 for an early metal's d and 0.7 for a metal's p."}, "notes": ["Our DFT code projects the states on free atoms' orbitals, made orthogonal by Löwdin's method, and our own script averages over energy, so counts and shares are approximate.", "A shell's centre is the mean energy of the middle 80% of its filled states, over all its element's atoms, and its marks are the means around their 10% and 90% points. Its count includes its share of the bonds, so a formally empty shell has one too.", "Energies are from the Fermi level, and states are counted down to −12 eV, or −17 for Sc 3d. A shell may have gaps between its marks, so its centre is a mean and needn't be a level. Weight in a distant band can pull a mark far out, and the centre too.", "Densities of states are of both spins, and are converged to about 5%, except beside narrow peaks and in dips. Those at the Fermi level are averaged over about 0.1 eV, so beside a steep edge they take in its tail.", "The rest of the states lies in shells that aren't named, such as most elements' outer s, or in no orbital, as between the atoms. Most metals' empty p shells aren't projected on, so their neighbours' counts and shares take in part of that weight.", "The d shell of Sc is wide enough to take in part of the neighbours' states, so its weight in the filled states and at the Fermi level can be too high.", "The remaining notes are on the crystal's structure and ground state.", "r²SCAN puts the magnetic metals Cr, Fe and Co too low in energy beside many of their compounds, so one that has been made can seem unstable, most of all where that element is among its competing phases.", "r²SCAN can give a metal moments that are too large, or that the real one lacks, and can choose the wrong order."], "structure": {"cell": {"a": 4.655, "c": 22.853}, "sites": [["Sc", "6c", 0, 0, 0.1195], ["Sc", "6c", 0, 0, 0.3705], ["Co", "3a", 0, 0, 0], ["Pd", "6c", 0, 0, 0.2498], ["Ag", "3b", 0, 0, 0.5]], "relaxed_in": "r²SCAN", "starting_structure": "a calculated one from the Alexandria database"}, "values": {"filled_shells": {"Sc 3d": {"electrons_per_atom": 1.8, "centre_eV": -2.03, "lower_mark_eV": -4.5, "upper_mark_eV": -0.3}, "Co 3d": {"electrons_per_atom": 7.8, "centre_eV": -2.02, "lower_mark_eV": -3.3, "upper_mark_eV": -1.1}, "Pd 4d": {"electrons_per_atom": 9.3, "centre_eV": -3.68, "lower_mark_eV": -4.3, "upper_mark_eV": -2.8}, "Ag 4d": {"electrons_per_atom": 9.7, "centre_eV": -5.61, "lower_mark_eV": -5.8, "upper_mark_eV": -4.7}}, "states_at_the_fermi_level_per_eV_per_atom": 0.54, "mean_states_per_eV_per_atom_in_ranges_from_the_fermi_level": {"−1.5 to 0 eV": 0.73, "−0.3 to 0 eV": 0.57, "0 to 0.3 eV": 0.58, "0 to 1.5 eV": 0.92}, "shares_at_the_fermi_level_percent": {"Sc 3d": 52, "Pd 4d": 7, "Co 3d": 7, "Ag 4d": 2, "the rest": 33}, "states_at_the_fermi_level_per_eV_per_atom_of_its_element": {"Sc 3d": 0.56, "Co 3d": 0.28, "Pd 4d": 0.16, "Ag 4d": 0.072}}, "ground_state": {"method": "r²SCAN", "program": "our DFT code", "energy_above_hull_meV_per_atom": 34, "magnetic_order": "antiferromagnetic"}, "notes_on_the_results": {"notes": ["Within 1.5 eV of the Fermi level the density of states, per eV and atom and averaged over about 0.1 eV, is highest (1.80) at −1.45 eV. It stays above half of that from −1.58 to −1.32 eV, which reaches beyond those 1.5 eV. Within 1.5 eV of the Fermi level it is lowest (0.35) at −1.15 eV."]}, "run_times": {"this_property": ["Our DFT code, r²SCAN single point with density of states, 2 runs (16 atoms, 9×9×9 k-mesh, 16×16×16 k-mesh for the density of states, spin-polarised): 4.6 to 5.2 min each on 16 vCPUs (AMD EPYC)."]}}